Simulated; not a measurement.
{"formula": "PtSe2Cl2", "space_group": "C2/m", "property": "orbital make-up of the electronic states", "method": {"name": "r²SCAN+rVV10, with Löwdin's projections of the states", "program": "our DFT code", "known_error": "In our tests on 61 crystals, our DFT code and VASP agreed within 0.05 eV on a centre and 1 point on a share nine times in ten, but another choice of orbitals often changes a share by 10 to 60% of itself, and typically moves a centre by 0.1 eV, or by 0.3 for an early metal's d and 0.7 for a metal's p."}, "notes": ["Our DFT code projects the states on free atoms' orbitals, made orthogonal by Löwdin's method, and our own script averages over energy, so counts and shares are approximate.", "A shell's centre is the mean energy of the middle 80% of its filled states, over all its element's atoms, and its marks are the means around their 10% and 90% points. Its count includes its share of the bonds, so a formally empty shell has one too.", "Energies are from the valence-band top, and states are counted down to −12 eV, or −17 for Se 4p and Cl 3p. A shell may have gaps between its marks, so its centre is a mean and needn't be a level. Weight in a distant band can pull a mark far out, and the centre too.", "The shares of the highest filled and the lowest empty state are means over any states that are degenerate with them. Those within 0.3 eV can differ, since a flatter band nearby can outweigh that state.", "The rest of the states lies in shells that aren't named, such as most elements' outer s, or in no orbital, as between the atoms. Most metals' empty p shells aren't projected on, so their neighbours' counts and shares take in part of that weight.", "These states are calculated without spin–orbit coupling, which would split Pt 5d and Se 4p.", "The remaining notes are on the crystal's structure and ground state.", "In our tests on compounds of Rh, Ir, Pd, Pt or Au with oxygen or a halogen, the gap in r²SCAN+rVV10 was typically 30 to 50% narrower than HSE06's, which may itself be too wide."], "structure": {"cell": {"a": 13.254, "b": 3.736, "c": 4.639, "beta": 98.43}, "sites": [["Pt", "2a", 0, 0, 0], ["Se", "4i", 0.4365, 0, 0.2892], ["Cl", "4i", 0.1655, 0, 0.253]], "relaxed_in": "r²SCAN+rVV10", "starting_structure": "a calculated one from the Alexandria database"}, "values": {"filled_shells": {"Pt 5d": {"electrons_per_atom": 8.3, "centre_eV": -4.04, "lower_mark_eV": -5.9, "upper_mark_eV": -1.4}, "Se 4p": {"electrons_per_atom": 4.0, "centre_eV": -3.72, "lower_mark_eV": -6.8, "upper_mark_eV": -0.9}, "Cl 3p": {"electrons_per_atom": 5.4, "centre_eV": -2.51, "lower_mark_eV": -5.4, "upper_mark_eV": -0.8}}, "shares_within_0.3_eV_of_the_valence_band_top_percent": {"Se 4p": 69, "Cl 3p": 22, "Pt 5d": 5, "the rest": 3}, "shares_within_0.3_eV_of_the_conduction_band_bottom_percent": {"Se 4p": 47, "Pt 5d": 34, "Cl 3p": 12, "the rest": 7}, "shares_of_the_highest_filled_state_percent": {"Se 4p": 85, "Cl 3p": 12, "the rest": 3}, "shares_of_the_lowest_empty_state_percent": {"Se 4p": 48, "Pt 5d": 36, "Cl 3p": 8, "the rest": 8}}, "ground_state": {"method": "r²SCAN+rVV10", "program": "our DFT code", "energy_above_hull_meV_per_atom": 0, "magnetic_order": "none"}, "run_times": {"this_property": ["Our DFT code, r²SCAN+rVV10 single point with density of states (5 atoms, 294 k-points, 3,072-point k-mesh for the density of states): 29 s on 16 vCPUs (Intel Xeon)."]}}